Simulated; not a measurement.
{"formula": "Ti2Cr4Ga3C3", "space_group": "C2/c", "property": "relaxed structure and formation energy", "method": {"name": "r²SCAN", "program": "dft", "known_error": "On magnetic metals in our tests, it missed measured formation enthalpies by 0.08 eV per atom and volumes by 2% on average. Its competing phases and elements may have used any of our builds. Put on one zero, their energies agreed within 0.13 meV per atom in nine of ten, but about one magnetic run in fifty ended in another state."}, "notes": ["A learned potential took the relaxation's first steps, and DFT finished it. No distortion of lower symmetry was looked for, except any that an order of spins or orbitals brings, so the crystal may be unstable against one.", "The hull is built from a list of measured and predicted phases of these elements, in the same method. Most of those were relaxed by a learned potential and then loosely by DFT, which in a few left the potential's cell as it was.", "In our tests the cohesive energies of 22 transition metals missed by 0.4 eV per atom on average, and a compound carries its elements' errors in proportion.", "The states at the Fermi level are averaged over about 0.1 eV.", "A label such as Cr1 counts that element's sites, in the structure's order.", "Our list of phases has no other structure of this formula, so none was compared.", "r²SCAN puts the magnetic metals Cr, Fe and Co too low in energy beside many of their compounds, so one that has been made can seem unstable, most of all where that element is among its competing phases. In our tests, the formation energies of CoSb, Co₂P, Zr₂Co, HfCo₂, FeGe, FeSi and Cr₃Si lay about 0.1 to 0.2 eV per atom above measured ones, but those of Pt's alloys with Cr or Fe (CrPt₃, FePt, FePt₃ and Fe₃Pt) lay about as far below.", "r²SCAN can give a metal moments that are too large, or that the real one lacks, and can choose the wrong order."], "structure": {"cell": {"a": 8.88, "b": 5.127, "c": 13.006, "beta": 103.25}, "sites": [["Ti", "8f", 0.0493, 0.0821, 0.903], ["Cr", "8f", 0.1103, 0.4144, 0.0806], ["Cr", "8f", 0.2241, 0.4175, 0.4194], ["Ga", "4e", 0, 0.5297, 0.25], ["Ga", "8f", 0.1935, 0.1091, 0.2502], ["C", "4c", 0.25, 0.25, 0], ["C", "8f", 0.0837, 0.2513, 0.4999]], "relaxed_in": "r²SCAN", "before_relaxation": {"source": "a calculated one from the Open Quantum Materials Database", "space_group": "C2/c", "cell": {"a": 8.843, "b": 5.116, "c": 12.971, "beta": 103.24}, "sites": [["Ti", "8f", 0.0492, 0.0822, 0.901], ["Cr", "8f", 0.1091, 0.4128, 0.0782], ["Cr", "8f", 0.226, 0.4179, 0.4217], ["Ga", "4e", 0, 0.5228, 0.25], ["Ga", "8f", 0.1971, 0.1134, 0.2501], ["C", "4c", 0.25, 0.25, 0], ["C", "8f", 0.0846, 0.2539, 0.5]]}}, "values": {"formation_energy_eV_per_atom": -0.397, "energy_above_hull_meV_per_atom": 6, "cohesive_energy_eV_per_atom": 4.95, "band_gap_eV": 0.0, "states_at_fermi_level_per_eV_per_atom": 0.4, "unenhanced_sommerfeld_coefficient_mJ_per_K2_per_mol_of_atoms": 0.94, "density_g_per_cm3": 6.33, "volume_Å3_per_atom": 12.01, "magnetic_order": "antiferromagnetic", "kind_of_order_is_decided_in_this_method": true, "net_moment_μB_per_formula_unit": 0.0, "dimensions_of_bonding": 3, "is_polar": false, "nearest_neighbours_Å": {"Cr–C": 1.98, "Ti–C": 2.1, "Cr–Ga": 2.67}, "neighbours": {"Ti": "3 C (2 at 2.10 and 1 at 2.12 Å), 3 Ga (1 at 2.76 and 2 at 2.78 Å), 8 Cr at 2.82 to 2.98 Å and 1 Ti at 2.98 Å", "Cr1 and Cr2": "3 C at 1.98 to 2.00 Å, 3 Ga at 2.67 Å, 5 Cr at 2.67 to 2.97 Å and 4 Ti at 2.82 to 2.98 Å", "Ga1 and Ga2": "4 Cr at 2.67 Å, 4 Ga at 2.75 to 2.76 Å and 2 Ti at 2.76 to 2.78 Å", "C1 and C2": "4 Cr at 1.98 to 2.00 Å and 2 Ti at 2.10 to 2.12 Å [CCr₄Ti₂ octahedron, angles 84 to 97°]"}, "lowest_mixture_of_other_formulas": [{"formula": "TiC", "space_group": "Fm-3m", "share_of_atoms": 0.333, "formation_energy_eV_per_atom": -0.98, "structure_is_from": "the Materials Project"}, {"formula": "CrGa", "space_group": "P4/mmm", "share_of_atoms": 0.333, "formation_energy_eV_per_atom": -0.126, "structure_is_by_analogy": true}, {"formula": "Cr2GaC", "space_group": "P6_3/mmc", "share_of_atoms": 0.333, "formation_energy_eV_per_atom": -0.105, "structure_is_from": "the Materials Project"}], "energy_above_that_mixture_meV_per_atom": 6}, "notes_on_the_results": {"notes": ["Through its 3 C, Ti shares edges with 1 Ti and 2 Cr, and corners with 1 Ti (Ti–C–Ti 180°) and 8 Cr. Through its 3 C, each Cr shares edges with 1 Ti and 2 Cr, and corners with 4 Ti and 5 Cr (Cr–C–Cr 96 to 180°). That count leaves out Ga.", "The formation energy is relative to ω-Ti (lower in r²SCAN than its usual form), antiferromagnetic bcc Cr, α-Ga and graphite."]}, "run_times": {"relaxation_and_ground_state": ["The learned potential PET-OMat, first guess at the structure, which DFT may not use (24 atoms): 14 s on 4 vCPUs (AMD EPYC).", "r²SCAN single point (24 atoms, 36 k-points, spin-polarised): 37 s on 4 vCPUs (AMD EPYC).", "r²SCAN single point, 61 runs: from 9 s (24 atoms, 160 k-points, light settings) to 2.6 min (24 atoms, 160 k-points, spin-polarised, light settings) on 16 vCPUs (AMD EPYC), summing to 65 min.", "r²SCAN relaxation, 4 runs (spin-polarised): from 45 s to 74 s (both of those: 24 atoms, 144 k-points, 6 steps) on 16 vCPUs (AMD EPYC), summing to 3.9 min.", "r²SCAN single point with band energies (24 atoms, 300 k-points, bands at 201 k-points, spin-polarised): 2.3 min on 16 vCPUs (AMD EPYC).", "Together these used 19 vCPU-hours."]}}